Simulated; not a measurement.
{"formula": "GeRuS", "space_group": "Pmn2_1", "property": "spin–orbit splittings at the band edges", "method": {"name": "r²SCAN with spin–orbit coupling", "program": "dft", "known_error": "In our tests on 11 semiconductors with no atom heavier than tellurium, r²SCAN's split-off energies were typically 5% under the measured ones (in Carrier and Wei, arXiv:cond-mat/0403409), while its gaps are usually too narrow, and its spin splittings have had only one test against measurement (Sakano et al., arXiv:1205.3005)."}, "notes": ["The bands, and so the gap, were made self-consistent with spin–orbit coupling, with no atom moved.", "Coordinates of k are in the reciprocal axes of the conventional cell."], "structure": {"cell": {"a": 8.892, "b": 6.09, "c": 5.286}, "sites": [["Ge", "2a", 0, 0.1053, 0], ["Ge", "4b", 0.1599, 0.6051, 0.1683], ["Ru", "2a", 0, 0.7513, 0.811], ["Ru", "4b", 0.1678, 0.2412, 0.3454], ["S", "2a", 0, 0.3654, 0.657], ["S", "4b", 0.1737, 0.869, 0.5116]], "relaxed_in": "r²SCAN", "starting_structure": "a calculated one from the Alexandria database"}, "values": {"r²SCAN_gap_without_the_coupling_eV": 0.76, "r²SCAN_gap_with_the_coupling_eV": 0.7, "valence_top_at": "near k = (0.33, 0.5, 0)", "conduction_bottom_at": "near k = (0.17, 0, 0)", "valence_spin_splitting_meV": 63, "conduction_spin_splitting_meV": 51}, "ground_state": {"method": "r²SCAN", "program": "dft", "energy_above_hull_meV_per_atom": 0, "magnetic_order": "none"}, "notes_on_the_results": {"notes": ["Without the coupling, neither edge is a threefold level that lies clear of the other bands, so no split-off energy is given.", "Spins at the valence edge: the band's two branches lie 63 meV apart. The edge lies 0.118 Å⁻¹ from the zone-boundary point k = (0.5, 0.5, 0), where time reversal makes them meet, and 37 meV higher than the band there. The mean of the two branches is higher at the edge too, and without the coupling the edge already lies 0.12 Å⁻¹ from that point. So it has been moved by something besides the splitting, and no linear coefficient describes it. Close to that point the band's branches part by 2αk, with α of 0.58 eV Å along [1 0 0] and next to nothing across it, which doesn't count as the edge's.", "Spins at the conduction edge: the band's two branches lie 51 meV apart. The edge lies 0.118 Å⁻¹ from Γ, where time reversal makes them meet, and 62 meV lower than the band there. That is more than the splitting, so the edge has been moved by something else, and no linear coefficient describes it. Close to Γ the band's branches part by 2αk, with α of 0.57 eV Å along [1 0 0], 0.09 along [0 1 0], and next to nothing at right angles to both, which doesn't count as the edge's.", "The remaining notes are on the crystal's structure and ground state.", "At its size, the gap in r²SCAN is typically 20 to 40% too narrow, by our tests, and can be under half the real one."]}, "run_times": {"this_property": ["r²SCAN+SOC single point with band energies (18 atoms, 75 k-points, with a search for the band edges over many further k-points): 1.8 min on 16 vCPUs (AMD EPYC)."]}}